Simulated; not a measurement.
{"step": "acac* + O* → CH3C(O)CHC(CH2)O* + OH*", "abbreviations": {"acac": "acetylacetonate, C5H7O2"}, "face": "Ir(100)", "about": "Part of a network of reactions for the thermal atomic layer deposition of Ir on itself. The slab was cut from the crystal at rev-vdW-DF2's lattice (a = 3.859 Å), and is 7.7 Å thick, with its lowest 60% of atoms held. In rev-vdW-DF2 its surface energy is 22% above that of the lowest face that was tried, (111). In rev-vdW-DF2's tests of this slab with Cl, CO and an adatom, a finer k-mesh than the energies' moved an energy of adsorption by up to 0.009 eV (0.5%), a wider cell (where the site was the same) by 0.02 eV (0.9%), and more held layers by 0.06 eV (3.3%), where the percentages are of those energies' mean size. This face is as it was cut. A real clean Ir(100) takes on a denser, nearly hexagonal top layer, which many adsorbates undo, and which wasn't calculated.", "method": "Plane-wave PAW DFT in our DFT code. rev-vdW-DF2 made the structures and vibrations, from starts that learned potentials proposed, and r²SCAN+rVV10, optB88-vdW and RPBE are single points on those structures. optB88-vdW is close kin to rev-vdW-DF2, so their agreement shows little, and RPBE has no dispersion, so it binds large fragments too weakly. A star marks what is adsorbed. Each fragment is alone in its cell on a clean face, where a film that grows is crowded and rough. Energies are electronic, with no zero-point energy unless they say so. The slab is Ir80, with its lowest 48 atoms held, in a cell of 1.19 nm² by 25 Å, with a dipole correction. Its k-mesh is 2×2 shifted for structures and 3×3 shifted for energies, which are extrapolated from a Gaussian smearing of 0.2 eV. Each energy had a search for lower electronic states. rev-vdW-DF2's also tested for a magnet, and the other methods have spin only where it found one. Wavenumbers are with the slab held still, so by the reduced mass the stretch of a bond to one of its atoms is too low, by up to about half where that atom is much the lighter. Reactants and products are each at their lowest found, and apart, from runs that aren't among those timed here. Atoms count as bonded within 1.22 times the sum of their covalent radii plus 0.1 Å, and hollows of different stacking aren't told apart.", "search": "The learned potential PET-MAD began 18 scans and 40 guesses with the bonds half made, and refined the lowest, which it also tried at 24 other places. Another learned potential climbed from 32 copies of the lowest tops. DFT tried 4 of the lowest paths, and a lower one may exist. Moves between sites and conformers are taken to be faster than the step. One calculator jumped between all these structures, which is the likely cause of any warning on its trajectory's energy.", "known_errors": ["Against 15 barriers of small molecules on Ru, Rh, Ir and NiAl, derived from measurements (three are those of functionals that match molecular beams, one of them RPBE), the mean absolute error was 0.41 eV (46% of the mean size) in rev-vdW-DF2, 0.50 (55%) in r²SCAN+rVV10, 0.35 (39%) in optB88-vdW and 0.16 (18%) in RPBE. On average rev-vdW-DF2 put the 7 from the gas 0.56 eV (77%) too low, the 5 splittings on the surface 0.29 eV (31%) too low and the 3 recombinations 0.28 eV (22%) too high. In rev-vdW-DF2, 29 differences between them of over 0.2 eV (0.87 on average) were 58% off, and 86% had the right sign. So rev-vdW-DF2 missed our pass mark (0.2 eV and 25%, with differences under 50% off and 85% right in sign). RPBE met it. Trends between faces are barely tested. No measured case had a halogen, a precursor or a large ligand, or was on Mo or a silicide.", "A random 162 steps were searched again on PET-MAD alone, about three times as hard and from another seed. In rev-vdW-DF2 its top was over 0.1 eV lower (about 14% of a typical barrier) in 24, and that much higher in 11. Only 10 of the lower ones were converged saddles that lead to the products, and those were at most 0.5 eV lower.", "As a test of the program alone, VASP made r²SCAN+rVV10 single points on the same structures for 1099 steps of smaller fragments without spin. Its barriers differed from our DFT code's by a mean 0.004 eV (0.6% of their mean size), and by at most 0.03."], "outcome": "The top is a saddle that was converged on DFT's forces, with a negative curvature along its mode. DFT relaxations from its two sides gave the structures before and after it. Those could stop at 0.05 eV/Å, so either may be a shelf and no true minimum.", "top_above_the_reactants_eV": {"rev-vdW-DF2": 0.87, "r²SCAN+rVV10": 0.94, "optB88-vdW": 0.86, "RPBE": 0.92, "range": "0.08 eV, 9% of their mean size (0.08 eV without RPBE)"}, "reaction_energy_eV": {"rev-vdW-DF2": -0.58, "r²SCAN+rVV10": -0.8, "optB88-vdW": -0.51, "RPBE": -0.23, "range": "0.57 eV, 108% of their mean size (0.29 eV without RPBE)", "signs": "agree"}, "rates": {"about": "By transition-state theory, at kT/h over the highest in free energy of the top and the two sides, with no tunnelling, diffusion or count of equivalent paths. Where two fragments meet, a constant is per site, and is to be multiplied by both coverages. The adsorbate's atoms vibrate harmonically on a rigid slab, with imaginary modes and those under 50 cm⁻¹ raised to that, which understates the entropy of what is loosely bound.", "°C": [200, 300, 400], "forward": {"rev-vdW-DF2_zero_point_change_to_the_top_eV": -0.12, "rev-vdW-DF2_prefactor_over_the_top_at_300_°C_per_s": "2.2e+12", "log10_rate_constant_per_s": {"rev-vdW-DF2": [4.3, 5.7, 6.7], "r²SCAN+rVV10": [3.6, 5.1, 6.2], "optB88-vdW": [4.4, 5.8, 6.8], "RPBE": [3.8, 5.3, 6.3], "range": [0.8, 0.7, 0.6], "range_without_RPBE": [0.8, 0.7, 0.6]}}, "backward": {"rev-vdW-DF2_zero_point_change_to_the_top_eV": -0.15, "rev-vdW-DF2_prefactor_over_the_top_at_300_°C_per_s": "2.0e+13", "log10_rate_constant_per_s": {"rev-vdW-DF2": [-0.7, 1.8, 3.6], "r²SCAN+rVV10": [-3.7, -0.7, 1.5], "optB88-vdW": [0.1, 2.5, 4.1], "RPBE": [2.5, 4.4, 5.8], "range": [6.2, 5.1, 4.3], "range_without_RPBE": [3.8, 3.2, 2.6]}}}, "in_rev-vdW-DF2": {"apart": {"acac*": "C to 1 Ir (×2); O to 1 Ir (×2); C to 2 Ir", "O*": "O to 2 Ir", "CH3C(O)CHC(CH2)O*": "C to 1 Ir (×3); O to 2 Ir (×2)", "OH*": "O to 2 Ir"}, "along_the_path": {"before": {"eV_against_the_top_on_the_structures_mesh": -0.67, "parting_C10–H12_Å": 1.1, "forming_H12–O15_Å": 3.04, "bonded": "C to 1 Ir (×2); O to 1 Ir (×2); O to 2 Ir"}, "top": {"eV_against_the_top_on_the_structures_mesh": 0.0, "parting_C10–H12_Å": 1.4, "forming_H12–O15_Å": 1.2, "bonded": "C to 1 Ir (×2); O to 1 Ir (×2); O to 2 Ir"}, "after": {"eV_against_the_top_on_the_structures_mesh": -0.17, "parting_C10–H12_Å": 2.0, "forming_H12–O15_Å": 1.0, "bonded": "C to 1 Ir (×2); O to 1 Ir (×2); O to 2 Ir"}}, "at_the_top": {"bonds_to_the_slab_Å": {"C5–Ir(s)": [2.15], "O6–Ir(s)": [2.0], "C7–Ir(s)": [2.17], "O14–Ir(s)": [2.02], "O15–Ir(s)": [2.01, 2.04]}, "own_bonds_Å": {"C1–C5": 1.52, "C5–O6": 1.37, "C5–C7": 1.53, "C7–C9": 1.48, "C9–C10": 1.41, "C10–H12": 1.4, "C9–O14": 1.31, "H12–O15": 1.2}, "bader_charge_e": -1.26, "bader_charges_e": {"C1": 0.03, "C5": 0.47, "O6": -0.92, "C7": -0.11, "C9": 0.67, "C10": -0.15, "O14": -1.01, "O15": -0.88}, "work_function_eV": {"clean": 5.81, "with_it": 5.12}, "d_band_centre_of_the_bonded_atoms_when_clean_eV": -2.02, "largest_move_of_a_slab_atom_Å": 0.11, "wavenumbers_cm-1": "1154i 105 123 137 188 191 234 250 291 343 347 361 375 389 484 526 594 596 635 655 688 778 865 929 941 971 989 997 1069 1108 1162 1232 1273 1285 1339 1365 1410 1418 1472 2914 2993 3012 3025 3026 3122", "structure_Å": "C1 0.00 0.00 3.05; H2 -0.20 -1.08 3.04; H3 -0.26 0.41 4.05; H4 1.07 0.17 2.88; C5 -0.83 0.72 2.00; O6 -0.51 2.05 1.95; C7 -2.33 0.40 2.05; H8 -2.48 -0.54 2.60; C9 -3.22 1.48 2.54; C10 -4.29 1.24 3.41; H11 -4.34 0.28 3.94; H12 -5.25 1.25 2.39; H13 -4.69 2.12 3.93; O14 -3.06 2.70 2.08; O15 -6.05 1.34 1.50; Ir(s) -0.41 -0.01 0.01; Ir(s) -0.38 2.74 0.08; Ir(s) -3.10 0.00 0.06; Ir(s) -3.16 2.79 0.06; Ir(s) -5.89 -0.07 0.08; Ir(s) -5.91 2.80 0.07"}}, "run_times": ["a search for a fragment's poses with the learned potential PET-MAD (94 atoms): 1,324 s on 16 vCPUs (Intel Xeon).", "a search for a step's saddles with the learned potential PET-MAD (95 atoms): 2,209 s on 16 vCPUs (AMD EPYC).", "rev-vdW-DF2 search for a saddle and its ends in our DFT code, with the learned potential PET-MAD choosing the steps, 2 runs (95 atoms): 1,098 to 1,363 s each on 16 vCPUs (Intel Xeon).", "rev-vdW-DF2 relaxation of a slab in our DFT code (80 atoms): 58 s on 16 vCPUs (Intel Xeon).", "rev-vdW-DF2 single point on a slab in our DFT code, with a search for lower electronic states, 3 runs (80 to 95 atoms): 29 to 896 s each on 16 vCPUs (AMD EPYC, Intel Xeon).", "r²SCAN+rVV10 single point on a slab in our DFT code, with a search for lower electronic states, 2 runs (80 to 95 atoms): 193 to 501 s each on 16 vCPUs (AMD EPYC).", "optB88-vdW single point on a slab in our DFT code, with a search for lower electronic states, 2 runs (80 to 95 atoms): 49 to 187 s each on 16 vCPUs (AMD EPYC, Intel Xeon).", "RPBE single point on a slab in our DFT code, with a search for lower electronic states, 2 runs (80 to 95 atoms): 56 to 66 s each on 16 vCPUs (AMD EPYC).", "searches for saddles and their ends with a learned potential, and not DFT (95 atoms): 23 s on one shared H100.", "rev-vdW-DF2 force constants of an adsorbate by finite differences in our DFT code, 3 runs (95 atoms): 1,026 to 1,714 s each on 16 vCPUs (Intel Xeon)."]}